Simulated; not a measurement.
{"formula": "SrRuO3", "space_group": "I4/mcm", "property": "dilute substitutional solute", "of": {"solute": "Ni"}, "method": {"name": "r²SCAN supercell, relaxed in a fixed cell and corrected for its strain", "program": "dft", "known_error": "In pure non-magnetic metals, plain r²SCAN missed 22 measured heats of solution by 0.13 eV on average and up to 0.5, 32 changes of volume by 0.6 Å³ and up to 3.8, with transition metals' the worst, and 18 bindings with a vacancy by 0.07 eV and up to 0.2, and all three heats at saturation were 0.3 to 0.7 eV too high; no compound was checked; no magnet was checked in this functional."}, "notes": ["Those differ slightly, which adds to the error of any difference between the runs, and can by itself fail a check.", "One atom of Ni took the place of one of Ru or Sr or O in a ferromagnetic supercell of 60 atoms that repeats every 9.6 Å, and the atoms were relaxed in the fixed cell. Each of four unlike sites was calculated.", "An element's sites are numbered in the order in which the structure lists them.", "The remaining notes are on the crystal's structure and ground state.", "A real form can lie above another if it is made at high pressure or temperature. DFT can also misrank two forms, as r²SCAN puts rutile above anatase, and hcp Co above bcc.", "Without a U, r²SCAN can turn an insulating oxide or halide with moments into a metal.", "r²SCAN can give a metal moments that are too large, or that the real one lacks, and can choose the wrong order."], "caution": "Some of these results are doubtful; see the notes after them.", "structure": {"cell": {"a": 5.519, "c": 7.965}, "sites": [["Sr", "4b", 0, 0.5, 0.25], ["Ru", "4c", 0, 0, 0], ["O", "4a", 0, 0, 0.25], ["O", "8h", 0.2059, 0.7059, 0]], "relaxed_in": "r²SCAN", "starting_structure": "a calculated one from the Materials Project"}, "values": {"replaces": "Ru", "heat_of_solution_from_its_element_eV": -1.73, "chemical_potential_of_the_replaced_atom_for_that_heat_from_its_element_eV": -1.12, "heat_of_solution_at_saturation_eV": -0.04, "change_of_volume_Å3_per_solute_atom": -1.2, "solute_moment_μB": 1.6}, "ground_state": {"method": "r²SCAN", "program": "dft", "energy_above_hull_meV_per_atom": 6, "magnetic_order": "ferromagnetic"}, "notes_on_the_results": {"notes": ["Its heat of solution on Ru is −1.73 eV, counted from ferromagnetic fcc Ni (space group Fm-3m), so dissolving it gives off heat. That is for the growth of the host that favours the solute most, with a chemical potential, counted from the element at 0 K, of −1.12 eV for Ru, in equilibrium with solid Sr₅Ru₄O₁₅ (structure by analogy). The heat would be 0.91 eV on Sr, 3.53 eV on O1 and 4.08 eV on O2, in the growth that favours each. So those differences needn't be site preferences. The Ni prefers the site of Ru to that of Sr by 2.64 eV where the host is grown poorest in Ru or Sr, and the site of Ru to that of Sr by 2.48 eV where it is poorest in O. At saturation the heat on Ru is −0.04 eV, with chemical potentials, counted from the elements at 0 K, of −0.57 eV for Ni and 0.00 eV for Ru, in equilibrium with solid Sr₃NiRu₂O₉ from Alexandria. That heat depends on how stable solid Sr₃NiRu₂O₉ really is, for which only a predicted structure was used. With little or no cost even then, it may dissolve far beyond the dilute limit, or form a compound that isn't listed.", "With the Ni on Ru, relaxing moves the nearest atoms: 6 O by 0.04 Å outwards on average. The Ni stays on the site, and as nearest neighbours has 6 O at 2.01 to 2.05 Å. By the cell's stress and the host's bulk modulus, each atom of Ni would shrink the crystal by 1.2 Å³, or 10% of a mean atom's volume. The solute is set against the supercell relaxed without it, which lies 0.08 eV under the undistorted crystal. The Ni has a moment of 1.65 μB, along the host's. It changes the crystal's net moment by +1.90 μB.", "On Sr the Ni would change the volume by −5.0 Å³, ends 0.74 Å off the site, has a moment of 1.56 μB along the host's, and has 4 O at 2.01 to 2.13 Å. On O1 it would change the volume by +11.4 Å³, ends 0.97 Å off the site, has a moment of 0.27 μB along the host's, and has 2 O at 1.91 Å and 2 Ru at 2.23 Å.", "With the Ni on O2, a check fails. One Sr lies 6.2 Å away, about as far as the supercell reaches, yet its bond to one O, which is 4.6 Å from the defect, goes from 3.03 to 2.72 Å. So the distortion may be that of the defect and its copies together, and a lone one's may differ. That bears only on a much dearer site's figure.", "No site between the atoms was calculated. Each cell was relaxed again after the Ni had been pushed 0.3 Å off its place, so that no symmetry could hold it. That lowered the cell's energy by 0.29 eV for the lone Ni on Sr, and the results above are for that form. A lower form may still have been missed. Zero-point motion and the entropy of vibrations are left out.", "The remaining notes are on the crystal's structure and ground state.", "The crystal lies 6 meV per atom above another structure of this formula, one from the Materials Project in space group Pnma.", "The Ru ions lie on a symmetry axis and, by a rough count from the net moment, may have their d level partly filled, and no run started from a Jahn–Teller distortion that alternates from ion to ion. So r²SCAN could have missed a gap that needs such a distortion, or an order of the orbitals or charges.", "The ground state leaves out spin–orbit coupling, which is strong on Ru, and can change or remove the moments, and with them the order and any gap."]}, "run_times": {"this_property": ["Choice of a supercell: 2 s on 16 vCPUs (AMD EPYC).", "r²SCAN single point, 19 runs (spin-polarised): from 26 s (10 atoms, 1,296 k-points) to 13 min (60 atoms, 216 k-points) on 16 vCPUs (AMD EPYC), summing to 84 min.", "r²SCAN single point, 3 runs (60 atoms, 216 k-points, spin-polarised): 7.5 to 7.7 min each on 32 vCPUs (AMD EPYC), summing to 23 min.", "r²SCAN relaxation in a fixed cell, 14 runs (60 atoms, 3×3×3 k-mesh, spin-polarised): from 78 s (5 steps) to 9.1 min (14 steps) on 16 vCPUs, summing to 50 min.", "r²SCAN single point (60 atoms, 3×3×3 k-mesh, spin-polarised): 5.1 min on 16 vCPUs (AMD EPYC).", "Together these used 49 vCPU-hours.", "Its runs, timed or not, include those on the perfect crystal, but not any shared ones behind its elements' energies and its competing phases."]}}